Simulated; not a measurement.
{"formula": "C18H10Cd2N4O12", "space_group": "C2/m", "property": "orbital make-up of the electronic states", "method": {"name": "r²SCAN+rVV10, with Löwdin's projections of the states", "program": "our DFT code", "known_error": "In our tests on 61 crystals, our DFT code and VASP agreed within 0.05 eV on a centre and 1 point on a share nine times in ten, but another choice of orbitals often changes a share by 10 to 60% of itself, and typically moves a centre by 0.1 eV, or by 0.3 for an early metal's d and 0.7 for a metal's p."}, "notes": ["Our DFT code projects the states on free atoms' orbitals, made orthogonal by Löwdin's method, and our own script averages over energy, so counts and shares are approximate.", "A shell's centre is the mean energy of the middle 80% of its filled states, over all its element's atoms, and its marks are the means around their 10% and 90% points. Its count includes its share of the bonds, so a formally empty shell has one too.", "In our tests against measurement (in arXiv:1505.05245 and arXiv:2007.11150), r²SCAN put the d states of Zn and Cd 1.6 to 3.2 eV too high.", "Energies are from the valence-band top, and states are counted down to −12 eV, or −17 for Cd 4d. A shell may have gaps between its marks, so its centre is a mean and needn't be a level. Weight in a distant band can pull a mark far out, and the centre too.", "The shares of the highest filled and the lowest empty state are means over any states that are degenerate with them. Those within 0.3 eV can differ, since a flatter band nearby can outweigh that state.", "The rest of the states lies in shells that aren't named, such as most elements' outer s, or in no orbital, as between the atoms. Most metals' empty p shells aren't projected on, so their neighbours' counts and shares take in part of that weight.", "The remaining notes are on the crystal's structure and ground state.", "The gap in r²SCAN+rVV10 is typically 20 to 30% too narrow, by our tests."], "caution": "Some of these results are doubtful; see the notes after them.", "values": {"filled_shells": {"Cd 4d": {"electrons_per_atom": 10.0, "centre_eV": -6.78, "lower_mark_eV": -7.5, "upper_mark_eV": -5.1}, "C 2p": {"electrons_per_atom": 2.4, "centre_eV": -6.16, "lower_mark_eV": -10.4, "upper_mark_eV": -2.0}, "O 2p": {"electrons_per_atom": 4.7, "centre_eV": -4.18, "lower_mark_eV": -7.8, "upper_mark_eV": -0.8}, "N 2p": {"electrons_per_atom": 3.5, "centre_eV": -4.78, "lower_mark_eV": -9.7, "upper_mark_eV": -1.6}, "H 1s": {"electrons_per_atom": 0.5, "centre_eV": -6.84, "lower_mark_eV": -9.8, "upper_mark_eV": -3.9}}, "shares_within_0.3_eV_of_the_valence_band_top_percent": {"O 2p": 68, "C 2p": 27, "N 2p": 1, "the rest": 4}, "shares_within_0.3_eV_of_the_conduction_band_bottom_percent": {"C 2p": 59, "O 2p": 26, "N 2p": 12, "the rest": 3}, "shares_of_the_highest_filled_state_percent": {"O 2p": 63, "C 2p": 29, "N 2p": 3, "H 1s": 1, "the rest": 5}, "shares_of_the_lowest_empty_state_percent": {"C 2p": 56, "O 2p": 38, "N 2p": 2, "the rest": 3}}, "structure": {"cell": {"a": 11.062, "b": 7.627, "c": 11.834, "beta": 107.58}, "sites": [["Cd", "4i", 0.0698, 0, 0.2846], ["C", "4i", 0.0689, 0, 0.0059], ["C", "4i", 0.2255, 0, 0.9169], ["C", "4i", 0.2738, 0, 0.1253], ["C", "4i", 0.3167, 0, 0.0268], ["C", "4i", 0.3516, 0, 0.4902], ["C", "8j", 0.0844, 0.4045, 0.3081], ["C", "8j", 0.1171, 0.3471, 0.4315], ["O", "4i", 0.1182, 0, 0.6562], ["O", "4i", 0.3076, 0, 0.3803], ["O", "8j", 0.0593, 0.3022, 0.2222], ["O", "8j", 0.1167, 0.1898, 0.4596], ["N", "4i", 0.1017, 0, 0.9064], ["N", "4i", 0.1505, 0, 0.1152], ["H", "4i", 0.2493, 0, 0.8346], ["H", "4i", 0.3375, 0, 0.2149], ["H", "4i", 0.4171, 0, 0.0369], ["H", "8j", 0.1161, 0.0984, 0.6026]], "relaxed_in": "r²SCAN+rVV10", "starting_structure": "a measured one from the Crystallography Open Database"}, "ground_state": {"method": "r²SCAN+rVV10", "program": "our DFT code", "energy_above_hull_meV_per_atom": 261, "magnetic_order": "none"}, "notes_on_the_results": {"notes": ["What a shell has below the lowest energy that is counted, as in the 2s bands of N, O and F, is left out, so its count can be short. That limit may run through a band here, so the marks and centres of C 2p may depend on it."]}, "run_times": {"this_property": ["Our DFT code, r²SCAN+rVV10 single point with density of states (46 atoms, 48 k-points, 405-point k-mesh for the density of states): 71 s on 16 vCPUs (AMD EPYC)."]}}